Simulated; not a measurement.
{"formula": "Ti2O3", "space_group": "R-3c", "property": "the elastic constants, and the bulk, shear and Young's moduli", "method": {"name": "small strains, starting from the crystal as relaxed in r²SCAN+D4", "program": "our DFT code", "run_in": "r²SCAN+D4", "as_run": ["Our DFT code strained the relaxed crystal, in r²SCAN+D4."], "in_general": "The cell is strained slightly along each independent direction, its atoms are relaxed, and the elastic constants are read from the stresses, in the ground state's own method and magnetic order. The moduli are Hill's means for a dense polycrystal at 0 K. They say how a perfect crystal gives at first, and nothing of when it yields or breaks. Our DFT code, VASP or ABINIT gives the forces and stresses, and our own scripts fit the constants to them. Outside our DFT code they also relax the atoms, and they correct VASP's stress for its cutoff."}, "notes": ["Our DFT code strained the relaxed crystal, in r²SCAN+D4."], "values": {"bulk_modulus_in_GPa": 234, "shear_modulus_in_GPa": 98, "Young's_modulus_in_GPa": 257}, "structure": {"cell": {"a": 5.084, "c": 13.724}, "sites": [["Ti", "12c", 0, 0, 0.1557], ["O", "18e", 0.3145, 0, 0.25]], "relaxed_in": "r²SCAN+D4", "starting_structure": "a measured one from the Crystallography Open Database"}, "notes_on_the_results": {"notes": ["Elastic constants in GPa (atoms relaxed under strains of about 2%, x along a and y in the plane of a and b): C₁₁ = 362, C₁₂ = 162, C₁₃ = 185, C₃₃ = 322, C₄₄ = 113, C₁₄ = −6.2.", "A polycrystal, by Hill's mean: bulk modulus 234 GPa, shear modulus 97.7 GPa, Young's modulus 257 GPa, Poisson's ratio 0.32.", "A scan of these strained cells with the program dftd4 found no sharp step in D4."]}, "run_times": {"this_calculation": ["Our DFT code, r²SCAN+D4 relaxation in a fixed cell for the elastic constants, 5 runs (10 atoms, 13×13×13 k-mesh): from 39 s (4 steps) to 2.1 min (5 steps) on 16 vCPUs, summing to 7.6 min.", "dftd4, D4 dispersion coefficients under strain (10 atoms): 2 s on 4 vCPUs (Intel Xeon).", "Together these used 2.0 vCPU-hours."]}}